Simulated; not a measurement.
{"formula": "VCo2Pd", "space_group": "R-3m", "property": "magnetic ground state among collinear orders", "method": {"name": "r²SCAN", "program": "dft", "known_error": "On metals of V to Ni other than oxides and halides in our tests, it told rightly whether a magnet has a net moment or is an antiferromagnet in 82 of 96, made strong magnets' net moments 14% too large on average, and gave moments to 13 of 22 that have no magnetic order. Its competing phases and elements may have used any of our builds. Put on one zero, their energies agreed within 0.13 meV per atom in nine of ten, but about one magnetic run in fifty ended in another state."}, "notes": ["The moments are spins alone, and a site's is that within a sphere whose radius is about 0.4 of its atom's shortest bond.", "A label such as V1 counts that element's sites, in the structure's order.", "Moments that are too large can reverse the polarisation's sign, as they do in iron.", "r²SCAN puts the magnetic metals Cr, Fe and Co too low in energy beside many of their compounds, so one that has been made can seem unstable, most of all where that element is among its competing phases.", "In our tests r²SCAN made most magnetic metals' net moments too large, a few by over half. A weak moment can be several times too large, and even a large one may not be real."], "caution": "Some of these results are doubtful; see the notes after them.", "structure": {"cell": {"a": 5.206, "c": 18.888}, "sites": [["V", "3a", 0, 0, 0], ["V", "6c", 0, 0, 0.2131], ["Co", "18h", 0.1641, 0.8359, 0.5523], ["Pd", "9e", 0.5, 0, 0]], "relaxed_in": "r²SCAN", "starting_structure": "a guess, made by putting other elements into another crystal's structure, and relaxing or resizing it with learned potentials"}, "values": {"magnetic_order": "ferrimagnetic", "kind_of_order_is_decided_in_this_method": true, "net_moment_μB_per_formula_unit": 1.11, "magnetisation_T": 0.26, "site_moments_μB": {"V1": -1.68, "V2": -1.34, "Co": 1.49, "Pd": 0.07}, "spin_polarisation_at_fermi_level_percent": -57, "list_of_orders": [{"order": "the ground state's order (spins opposed in all of the Co–V2 pairs at 2.41 Å, none of the Co–Co pairs at 2.47 Å and all of the Co–V1 pairs at 2.64 Å)", "energy_meV_per_magnetic_atom": 0}, {"order": "spins opposed in all of the Co–V2 pairs at 2.41 Å, all of the Co–Co pairs at 2.47 Å and all of the Co–V1 pairs at 2.64 Å (0.3 to 1.5 μB on V)", "energy_meV_per_magnetic_atom": 72}, {"order": "spins opposed in 2/3 of the Co–V2 pairs at 2.41 Å, 1/3 of the Co–Co pairs at 2.47 Å and half of the Co–V1 pairs at 2.64 Å (0.2 μB on V)", "energy_meV_per_magnetic_atom": 86}]}, "ground_state": {"method": "r²SCAN", "program": "dft", "energy_above_hull_meV_per_atom": 85}, "notes_on_the_results": {"notes": ["By their coarse meshes of k-points, the list's energies can be several meV off.", "The polarisation is averaged over about 0.1 eV, and is negative since it favours the minority spin.", "Spins are opposed in all of the Co–V2 pairs at 2.41 Å and in none of the Co–Co pairs at 2.47 Å.", "This is the lowest state found from 51 collinear starts. The list's distances and energies, per V or Co atom, are from rougher runs with fewer k-points, on the structure relaxed from parallel spins. Some spins of a parallel start turned over by themselves, so there is no relaxed parallel state to compare with. The list leaves out further states, from +95 up."]}}